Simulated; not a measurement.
{"series": "In vacancy at the dislocations of InP", "what_changes": "the dislocation", "about": "These values are gathered from the members' own records, and the series may have further members that aren't given here. A pair of members is compared in the methods that have both. The methods disagree on it if two put it in opposite orders, each by more than any stated margin, and it's otherwise too close to tell if one is within that margin. Signs are counted likewise. A percentage is null where the mean size is within the margin. Agreement between methods doesn't show that they're right.", "quantities": [{"quantity": "the binding energy at the best place found, with the Fermi level at mid-gap unless a note says otherwise, in eV (positive for attraction)", "methods_and_checks": ["Plane-wave PAW DFT, on periodic arrays of dislocations 1 to 4 nm apart. r²SCAN relaxed the structures, and the other methods are single points. This kind of calculation missed its small check against measurements. In Si, r²SCAN binds neutral O 44% and neutral B 90% more strongly than measured, and neutral Au 53% more weakly, though measurements average over sites. A weaker check of sites, mostly against images of nitride alloys, passed with 9 of 10: in eight cases in GaN, AlN and diamond (four from one experiment) r²SCAN puts the solute on the observed side of the core, as its size alone would, and in GaN it picks the dislocation that gathers more Al, but not the one that gathers more Mg. Binding energies in other hosts, and the charge levels, are unchecked."], "members": [{"member": "30° Shockley partial (In core)", "note": "Its charge is +1 at the core and +1 in the perfect crystal. Its Fermi level is 65% of the way up the gap. Its record lists doubts.", "r²SCAN": 1.93, "HSE06": 1.92, "dielectric-dependent r²SCAN hybrid": 2.03}, {"member": "30° Shockley partial (P core)", "note": "Its charge is +1 at the core and +1 in the perfect crystal. Its record lists doubts.", "r²SCAN": 0.91, "HSE06": 0.96, "dielectric-dependent r²SCAN hybrid": 0.99}, {"member": "90° Shockley partial (In core; double period)", "note": "Its charge is +1 at the core and +1 in the perfect crystal. Its Fermi level is 64% of the way up the gap. Its record lists doubts.", "r²SCAN": 2.26, "HSE06": 2.3, "dielectric-dependent r²SCAN hybrid": 2.35}, {"member": "90° Shockley partial (P core; double period)", "note": "Its charge is −1 at the core and +1 in the perfect crystal. Its record lists doubts.", "r²SCAN": 1.56, "HSE06": 1.36, "dielectric-dependent r²SCAN hybrid": 1.59}, {"member": "perfect 60° dislocation (In core)", "note": "Its charge is −1 at the core and +1 in the perfect crystal. Its record lists doubts.", "r²SCAN": 2.13, "HSE06": 1.99, "dielectric-dependent r²SCAN hybrid": 2.18}, {"member": "perfect 60° dislocation (P core)", "note": "Its charge is +1 at the core and +1 in the perfect crystal. Its Fermi level is 63% of the way up the gap. Its record lists doubts.", "r²SCAN": 1.87, "HSE06": 2.01, "dielectric-dependent r²SCAN hybrid": 2.02}, {"member": "Lomer edge dislocation (In core)", "note": "Its charge is +1 at the core and +1 in the perfect crystal. Its record lists doubts.", "r²SCAN": 2.34, "HSE06": 2.38, "dielectric-dependent r²SCAN hybrid": 2.38}, {"member": "Lomer edge dislocation (P core)", "note": "Its charge is +1 at the core and +1 in the perfect crystal. Its record lists doubts.", "r²SCAN": 2.23, "HSE06": 2.28, "dielectric-dependent r²SCAN hybrid": 2.28}, {"member": "perfect screw dislocation (glide set)", "note": "Its charge is +1 at the core and +1 in the perfect crystal. Its record lists doubts.", "r²SCAN": 1.55, "HSE06": 1.62, "dielectric-dependent r²SCAN hybrid": 1.65}], "agreement": {"margin": 0.03, "all methods": {"on_each_member's_sign": {"agree": 9, "disagree": 0}, "on_each_pair's_order": {"agree": 31, "disagree": 1, "too_close_to_tell": 4}}, "HSE06 against r²SCAN": {"on_each_member's_sign": {"agree": 9, "disagree": 0}, "on_each_pair's_order": {"agree": 32, "disagree": 1, "too_close_to_tell": 3}, "mean_difference": 0.00444, "mean_absolute_difference_as_percent_of_the_mean_size": 4.4, "mean_absolute_difference_in_changes_between_members_as_percent_of_their_mean_size": 22.4}, "dielectric-dependent r²SCAN hybrid against r²SCAN": {"on_each_member's_sign": {"agree": 9, "disagree": 0}, "on_each_pair's_order": {"agree": 32, "disagree": 0, "too_close_to_tell": 4}, "mean_difference": 0.0767, "mean_absolute_difference_as_percent_of_the_mean_size": 4.1, "mean_absolute_difference_in_changes_between_members_as_percent_of_their_mean_size": 8.5}}}]}